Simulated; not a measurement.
{"formula": "SrCaCrF7", "space_group": "Pnma", "property": "electronic permittivity and Born charges", "method": {"name": "HSE06 perturbation theory, with the ions held, on the structure from r²SCAN+U (U = 1 eV on Cr), in its magnetic order", "program": "dft", "known_error": "In our tests of HSE06 on 15 magnetic insulators, beside four in which it gave no value or didn't finish, the electronic permittivity was typically 6% from the measured one, and no crystal's mean error was much over 10%, except in two compounds of Eu, whose values were 20 and 51% too high."}, "notes": ["The indices and the reflectance, at normal incidence, hold well below the gap and above the vibrations, and the polarisability is by Clausius and Mossotti's relation. A single permittivity is a mean over directions, and the single index and the reflectance follow from the mean electronic permittivity. The principal indices are listed lowest first, and the birefringence is their spread.", "Tensors have x along a and y in the plane of a and b, and a Born tensor is that of the atom at its site's listed position, with a row for each direction of the field. An element's sites are numbered in the structure's order.", "The structure's stability wasn't tested in HSE06.", "The remaining notes are on the crystal's structure and ground state.", "In our tests on five chlorides and bromides, the gap in r²SCAN with a U was up to 1.5 eV too narrow. We have tested no fluoride, whose gap may be several eV too narrow.", "r²SCAN+U can choose the wrong magnetic order, or give one to a crystal that really has none."], "caution": "The crystal's structure or ground state is in some doubt; see the notes after the results.", "values": {"electronic_permittivity": 2.17, "refractive_index": 1.47, "principal_refractive_indices": [1.459, 1.467, 1.49], "birefringence": 0.031, "reflectance_below_the_gap": 0.036, "electronic_polarisability_Å3_per_formula_unit": 9.53, "electronic_permittivity_tensor": [[2.15, 0, 0], [0, 2.13, 0], [0, 0, 2.22]], "born_charges_e": [{"site": "Sr", "mean": 2.49, "tensor": [[2.45, 0, -0.21], [0, 2.46, 0], [-0.13, 0, 2.55]]}, {"site": "Ca", "mean": 2.41, "tensor": [[2.31, 0, 0.06], [0, 2.36, 0], [0.05, 0, 2.56]]}, {"site": "Cr", "mean": 3.04, "tensor": [[3.05, 0, -0.07], [0, 2.86, 0], [0.02, 0, 3.21]]}, {"site": "F1", "mean": -1.18, "tensor": [[-1.44, 0, -0.11], [0, -0.8, 0], [-0.11, 0, -1.32]]}, {"site": "F2", "mean": -1.1, "tensor": [[-1.77, 0, 0.26], [0, -0.58, 0], [0.29, 0, -0.94]]}, {"site": "F3", "mean": -1.15, "tensor": [[-1.67, 0, -0.34], [0, -0.64, 0], [-0.32, 0, -1.13]]}, {"site": "F4", "mean": -1.12, "tensor": [[-0.72, -0.2, -0.1], [-0.18, -1.41, -0.38], [-0.08, -0.37, -1.24]]}, {"site": "F5", "mean": -1.13, "tensor": [[-0.75, -0.16, 0.26], [-0.2, -1.42, 0.36], [0.31, 0.35, -1.23]]}]}, "structure": {"cell": {"a": 7.936, "b": 7.298, "c": 9.847}, "sites": [["Sr", "4c", 0.1967, 0.25, 0.1087], ["Ca", "4c", 0.3791, 0.25, 0.7562], ["Cr", "4c", 0.1833, 0.25, 0.4445], ["F", "4c", 0.1237, 0.25, 0.8606], ["F", "4c", 0.3927, 0.25, 0.3554], ["F", "4c", 0.4625, 0.25, 0.9769], ["F", "8d", 0.1152, 0.065, 0.3172], ["F", "8d", 0.2396, 0.5769, 0.0775]], "relaxed_in": "r²SCAN+U (U = 1 eV on Cr)", "starting_structure": "a calculated one from the Materials Project"}, "ground_state": {"method": "r²SCAN+U", "program": "dft", "energy_above_hull_meV_per_atom": 1, "magnetic_order": "ferromagnetic", "kind_of_order_is_decided_in_this_method": false}, "notes_on_the_results": {"notes": ["The remaining notes are on the crystal's structure and ground state.", "The magnetic order is undecided, since the lowest states are too close to rank with confidence."]}, "run_times": {"this_property": ["HSE06 single point (40 atoms, 4 k-points, spin-polarised): 25 s on 16 vCPUs (AMD EPYC).", "HSE06 DFPT permittivity and Born charges with their ground state (40 atoms, 4 k-points, further k-points of its own for the field's response, spin-polarised): 3.5 min on 32 vCPUs (AMD EPYC).", "Together these used 2.0 vCPU-hours."]}}